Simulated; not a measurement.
{"title": "Ge in place of In, by its depth in InP(001)-2×4 with mixed dimers", "sort": "surface segregation", "process": "epitaxy on InP from the vapour, or its doping, pretreatment or contamination", "equation": "Ge (deep) + In (shallow) → Ge (shallow) + In (deep)", "surface": "InP(001)-2×4 with mixed dimers: one In–P dimer on a whole layer of paired In atoms. It is clean.", "series": [{"series": "surface segregation, as the dopant changes (its sublattice: cation sites; crystal: InP; face: (001)-2×4 with mixed dimers; cover: none)", "what_changes": "the dopant", "here": "Ge"}, {"series": "surface segregation, as the face changes (dopant: Ge; its sublattice: cation sites; crystal: InP; cover: none)", "what_changes": "the face", "here": "(001)-2×4 with mixed dimers"}], "method": {"slab": "The slab has 11 atomic layers, and was built at the bulk's r²SCAN+rVV10 lattice constants. Its lowest two layers are held, as is the underside's ending of H on three dangling bonds in four. The top's reconstruction and cover were chosen, and weren't tested against others. The dopant was relaxed from the lattice's sites, and from those with four neighbours in the lattice also with one bond stretched. No other form, such as an interstitial, was searched for. For this record DFT relaxed all but the 56 held atoms of the slab's 188 (In₈₁GeP₈₂H₂₄), in a periodic cell of 16.65 by 16.65 Å at 90° (2.77 nm²) that is 27.5 Å high.", "dft": "Plane-wave PAW DFT in our DFT code, with a cutoff of 510 eV (around which the plane waves fade out), the single k-point (0.25, 0.25), Gaussian smearing of 0.02 eV and a dipole correction. Structures were converged on r²SCAN+rVV10's own forces, to 0.03 eV/Å unless a doubt says otherwise, by our optimiser, in which a learned potential only chooses the next point. Each energy is then a single point with a search for lower electronic states, magnetic ones included. The values in HSE06-D3(BJ), rev-vdW-DF2 and RPBE are such single points on r²SCAN+rVV10's structures, and not those methods' own minima or saddles. RPBE has no dispersion term, so can put a state that dispersion binds, as it does a large adsorbed molecule, far too high.", "search": "Each slab was relaxed by DFT from the built lattice, with no search for rebuilt forms, so a lower form may exist.", "warnings": "The optimiser's points go through the program's interface for dynamics, which can warn of a trajectory's energy whenever the search jumps to an unrelated structure. A real change of electronic state at a given structure shows against its single point, and is then listed as a doubt."}, "known_errors": ["This sort of step missed our check against measurements. Against 6 measured segregation enthalpies on Si(001) and Ge(001), r²SCAN+rVV10 was off by 0.29 eV on average (53% of their mean size), and too low in 4. On the same structures the error was 0.30 eV (53%) in HSE06-D3(BJ), 0.26 eV (47%) in rev-vdW-DF2, 0.28 eV (51%) in RPBE. Of 9 differences over 0.3 eV between those cases, r²SCAN+rVV10 had the right sign in 8, and was off by 0.39 eV (72%) on average. The references are all one laboratory's, from growth that may not have reached equilibrium, and no compound was checked.", "On our structures, mostly of non-metals, VASP's single points repeated 133 of r²SCAN+rVV10's barriers to 0.008 eV on average (1% of their mean size), and 159 reaction energies to 0.012 eV (1%). A finer k-mesh moved such values by under 0.01 eV on average (under 1%), and by 0.17 eV at most.", "Segregation energies can depend more on the k-mesh than that average, where the dopant gives a carrier. A dopant can also give its carrier to the surface's own states, and its energy then needn't have levelled off by the deep reference's layer.", "Energies are electronic ones, extrapolated to no smearing, with no zero-point, thermal or entropy terms and no spin–orbit coupling. They hold for this slab and coverage, and the slab's size wasn't varied for this case."], "doubts": ["Some of these results are doubtful; see the notes after them."], "values": [{"quantity": "segregation energy to the top atomic layer", "definition": "The neutral slab's energy with the Ge atom there, less that with it in the sixth atomic layer, so it's negative where the shallower site is favoured. There is one Ge atom to 277 Å² of the face, so neither state is the dilute bulk's. Where a layer has several such sites, the lowest counts.", "eV": {"r²SCAN+rVV10": -0.66, "HSE06-D3(BJ)": -0.72, "rev-vdW-DF2": -0.39, "RPBE": -0.44}, "agreement": "The slab's 3 methods with dispersion agree on the sign, and span 0.33 eV, or 50% of r²SCAN+rVV10's value. RPBE, without dispersion, has the same sign as r²SCAN+rVV10."}, {"quantity": "segregation energy to the second atomic layer (a fourfold site next to one cation)", "definition": "As for the value before, at this site.", "eV": {"r²SCAN+rVV10": -0.59, "HSE06-D3(BJ)": -0.62, "rev-vdW-DF2": -0.48, "RPBE": -0.5}, "agreement": "The slab's 3 methods with dispersion agree on the sign, and span 0.14 eV, or 24% of r²SCAN+rVV10's value. RPBE, without dispersion, has the same sign as r²SCAN+rVV10."}, {"quantity": "segregation energy to the second atomic layer (a fourfold site next to two cations)", "definition": "As for the value before, at this site.", "eV": {"r²SCAN+rVV10": -0.81, "HSE06-D3(BJ)": -0.83, "rev-vdW-DF2": -0.61, "RPBE": -0.67}, "agreement": "The slab's 3 methods with dispersion agree on the sign, and span 0.22 eV, or 27% of r²SCAN+rVV10's value. RPBE, without dispersion, has the same sign as r²SCAN+rVV10."}, {"quantity": "segregation energy to the second atomic layer (a threefold site next to one cation)", "definition": "As for the value before, at this site.", "eV": {"r²SCAN+rVV10": -0.63, "HSE06-D3(BJ)": -0.68, "rev-vdW-DF2": -0.46, "RPBE": -0.53}, "agreement": "The slab's 3 methods with dispersion agree on the sign, and span 0.22 eV, or 35% of r²SCAN+rVV10's value. RPBE, without dispersion, has the same sign as r²SCAN+rVV10."}, {"quantity": "segregation energy to the fourth atomic layer", "definition": "As for the value before, at this site.", "eV": {"r²SCAN+rVV10": -0.41, "HSE06-D3(BJ)": -0.43, "rev-vdW-DF2": -0.33, "RPBE": -0.34}, "agreement": "The slab's 3 methods with dispersion agree on the sign, and span 0.10 eV, or 24% of r²SCAN+rVV10's value. RPBE, without dispersion, has the same sign as r²SCAN+rVV10."}], "states": {"about": "All of these are r²SCAN+rVV10's, unless a key names another method. An atom's number is its place in the cell, and a bonded neighbour is any atom within about 1.3 times the sum of the covalent radii, which at a saddle can be a mere contact. Atoms' moments are Hirshfeld's. A slab's gap and edges are those of the whole thin slab at its k-points, surface states and underside included, so they aren't the material's own. Those points omit Γ, so they can overstate even the slab's gap, and serve only to compare states. The dipole is the whole cell's, and is positive where its positive end is on top.", "each": [{"state": "Ge in the top atomic layer", "formula": "In₈₁GeP₈₂H₂₄", "forms_relaxed_by_dft": 1, "bonded_neighbours_Å": {"Ge2": "P3 2.36, In11 2.70, In10 2.70"}, "bader_charges_e": {"Ge2": -0.01}, "moments_muB": {"cell": 1.0, "Ge2": 0.55}, "gap_eV": {"r²SCAN+rVV10": 0.91, "HSE06-D3(BJ)": 1.22}, "band_edges_from_the_vacuum_eV": {"r²SCAN+rVV10": {"highest_filled": -4.43, "lowest_empty": -3.52}, "HSE06-D3(BJ)": {"highest_filled": -4.51, "lowest_empty": -3.29}}, "dipole_e_Å": 0.15, "positions_Å": "Ge2 8.39 7.29 21.53; P3 8.39 9.65 21.62; In10 6.26 6.36 20.16; In11 10.53 6.37 20.16"}, {"state": "Ge in the second atomic layer (a fourfold site next to one cation)", "formula": "In₈₁GeP₈₂H₂₄", "forms_relaxed_by_dft": 2, "bonded_neighbours_Å": {"Ge14": "P30 2.37, P3 2.39, P34 2.40, In13 2.96"}, "bader_charges_e": {"Ge14": 0.45}, "moments_muB": {"cell": 1.0, "In13": 0.37, "Ge14": 0.16}, "gap_eV": {"r²SCAN+rVV10": 0.61, "HSE06-D3(BJ)": 0.82}, "band_edges_from_the_vacuum_eV": {"r²SCAN+rVV10": {"highest_filled": -4.27, "lowest_empty": -3.66}, "HSE06-D3(BJ)": {"highest_filled": -4.27, "lowest_empty": -3.46}}, "dipole_e_Å": 0.26, "positions_Å": "P3 8.11 10.08 21.44; In13 3.34 10.37 20.32; Ge14 6.27 10.29 19.94; P30 6.31 8.37 18.54; P34 6.36 12.36 18.73"}, {"state": "Ge in the second atomic layer (a fourfold site next to two cations)", "formula": "In₈₁GeP₈₂H₂₄", "forms_relaxed_by_dft": 2, "bonded_neighbours_Å": {"Ge10": "P30 2.40, P26 2.42, In2 2.73, In9 2.86"}, "bader_charges_e": {"Ge10": 0.13}, "moments_muB": {"cell": 1.0, "In9": 0.46}, "gap_eV": {"r²SCAN+rVV10": 0.68, "HSE06-D3(BJ)": 0.88}, "band_edges_from_the_vacuum_eV": {"r²SCAN+rVV10": {"highest_filled": -4.2, "lowest_empty": -3.52}, "HSE06-D3(BJ)": {"highest_filled": -4.2, "lowest_empty": -3.32}}, "dipole_e_Å": 0.21, "positions_Å": "In2 8.31 7.33 21.11; In9 3.15 6.27 20.24; Ge10 6.00 6.34 20.02; P26 6.35 4.34 18.71; P30 6.26 8.19 18.50"}, {"state": "Ge in the second atomic layer (a threefold site next to one cation)", "formula": "In₈₁GeP₈₂H₂₄", "forms_relaxed_by_dft": 1, "bonded_neighbours_Å": {"Ge9": "P29 2.39, P25 2.40, In10 2.85"}, "bader_charges_e": {"Ge9": 0.26}, "moments_muB": {"cell": 1.0, "Ge9": 0.52}, "gap_eV": {"r²SCAN+rVV10": 0.87, "HSE06-D3(BJ)": 1.18}, "band_edges_from_the_vacuum_eV": {"r²SCAN+rVV10": {"highest_filled": -4.57, "lowest_empty": -3.7}, "HSE06-D3(BJ)": {"highest_filled": -4.64, "lowest_empty": -3.47}}, "dipole_e_Å": 0.2, "positions_Å": "Ge9 3.00 6.26 19.99; In10 5.84 6.30 20.18; P25 2.27 4.26 18.87; P29 2.27 8.21 18.82"}, {"state": "Ge in the fourth atomic layer", "formula": "In₈₁GeP₈₂H₂₄", "forms_relaxed_by_dft": 10, "bonded_neighbours_Å": {"Ge46": "P30 2.34, P29 2.36, P58 2.37, P62 2.38"}, "bader_charges_e": {"Ge46": 0.75}, "moments_muB": {"cell": 1.0, "In9": 0.47, "In10": 0.11}, "gap_eV": {"r²SCAN+rVV10": 0.66, "HSE06-D3(BJ)": 0.87}, "band_edges_from_the_vacuum_eV": {"r²SCAN+rVV10": {"highest_filled": -4.12, "lowest_empty": -3.46}, "HSE06-D3(BJ)": {"highest_filled": -4.11, "lowest_empty": -3.24}}, "dipole_e_Å": 0.07, "positions_Å": "P29 2.41 8.30 18.59; P30 6.16 8.25 18.41; Ge46 4.23 8.32 17.09; P58 4.22 6.35 15.77; P62 4.22 10.29 15.75"}, {"state": "Ge in the sixth atomic layer", "formula": "In₈₁GeP₈₂H₂₄", "forms_relaxed_by_dft": 4, "bonded_neighbours_Å": {"Ge74": "P59 2.36, P58 2.38, P94 2.38, P90 2.38"}, "bader_charges_e": {"Ge74": 0.78}, "moments_muB": {"cell": 1.0, "In13": 0.37, "In14": 0.18}, "gap_eV": {"r²SCAN+rVV10": 0.49, "HSE06-D3(BJ)": 0.66}, "band_edges_from_the_vacuum_eV": {"r²SCAN+rVV10": {"highest_filled": -3.92, "lowest_empty": -3.43}, "HSE06-D3(BJ)": {"highest_filled": -3.87, "lowest_empty": -3.22}}, "dipole_e_Å": -0.16, "positions_Å": "P58 4.37 6.24 15.61; P59 8.25 6.23 15.55; Ge74 6.30 6.23 14.22; P90 6.29 4.29 12.84; P94 6.32 8.20 12.90"}]}, "notes_on_the_results": {"doubts": ["In the deep reference the dopant's carrier lies mostly on atoms of the surface. So that is no neutral dopant in the bulk, and each value depends on the reference's depth, through the two charges' attraction."]}, "run_times": ["r²SCAN+rVV10 relaxation in our DFT code, with the learned potential PET-MAD choosing the steps, 20 runs (188 atoms): 766 to 6,716 s each on 32 vCPUs (AMD EPYC, Intel Xeon).", "r²SCAN+rVV10 single point in our DFT code, with a search for lower electronic states, 20 runs (188 atoms): 206 to 1,250 s each on 32 vCPUs (AMD EPYC, AMD EPYC 9755, Intel Xeon).", "rev-vdW-DF2 single point in our DFT code, with a search for lower electronic states, 6 runs (188 atoms): 318 to 575 s each on 32 vCPUs (AMD EPYC, AMD EPYC 9755, Intel Xeon).", "RPBE single point in our DFT code, with a search for lower electronic states, 6 runs (188 atoms): 183 to 640 s each on 32 vCPUs (AMD EPYC, AMD EPYC 9755, Intel Xeon).", "HSE06-D3(BJ) single point in our DFT code, with a search for lower electronic states, 6 runs (188 atoms): 44 to 51 s each on one H100."]}